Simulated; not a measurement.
{"formula": "BaPd2Zn2", "space_group": "Fddd", "property": "plasma frequency and Fermi velocity", "method": {"name": "r²SCAN", "program": "The DFT code and BoltzTraP2 26.3.1", "known_error": "In our tests on 28 metals, its plasma frequencies missed the measured ones by 13% in the median and were mostly too high, most of all in the magnets Fe and FeSn, at 1.7 and 2.6 times the measured."}, "notes": ["BoltzTraP2 interpolated the bands from 1144 irreducible k-points. The sums over the Fermi surface are at 300 K, without spin–orbit coupling. The plasma frequency is Drude's, unscreened. All electrons are taken to have one mean free path λ, which isn't calculated. Correlations that make electrons heavier are left out."], "values": {"plasma_frequency_eV": 3.41, "rms_fermi_velocity_1e5_m_per_s": 4.97, "resistivity_times_mean_free_path_1e-16_ohm_m2": 23.1, "lowest_plasma_frequency_eV": 2.63, "highest_plasma_frequency_eV": 4.52, "resistivity_times_mean_free_path_along_best_axis_1e-16_ohm_m2": 14.2, "resistivity_times_mean_free_path_along_worst_axis_1e-16_ohm_m2": 35.4}, "structure": {"origin_choice": 2, "cell": {"a": 5.945, "b": 10.306, "c": 14.63}, "sites": [["Ba", "8a", 0.125, 0.125, 0.125], ["Pd", "16g", 0.125, 0.125, 0.5005], ["Zn", "16f", 0.125, 0.455, 0.125]], "relaxed_in": "r²SCAN", "starting_structure": "a calculated one from the Alexandria database"}, "ground_state": {"method": "r²SCAN", "program": "dft", "energy_above_hull_meV_per_atom": 34, "magnetic_order": "none"}, "notes_on_the_results": {"notes": ["The plasma frequency is 4.52 eV along c, 2.73 along a and 2.63 along b, with a root mean square of 3.41. On their own k-mesh, these sums have 0.40 states per eV and atom at the Fermi level.", "The resistivity times λ is 14.2 × 10⁻¹⁶ Ω m² along c, 32.4 along b and 35.4 along a, with a harmonic mean of 23.1."]}, "run_times": {"this_property": ["r²SCAN single point with band energies, 7 runs (10 atoms, 240 k-points): from 11 s (bands at 77 k-points) to 34 s (bands at 1,144 k-points) on 16 vCPUs (AMD EPYC), summing to 2.5 min.", "BoltzTraP2, band interpolation and Boltzmann transport, 4 runs (10 atoms, 4 bands): from 3 s (77 irreducible k-points) to 10 s (1,144 irreducible k-points) on 4 vCPUs (AMD EPYC), summing to 23 s.", "Together these used 41 vCPU-minutes."]}}